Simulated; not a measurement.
{"formula": "Er3AlC", "space_group": "Pm-3m", "property": "optical response and colour of a metal", "method": {"name": "r²SCAN", "program": "our DFT code", "known_error": "In our tests on 21 metals, its reflectance near 633 nm missed the measured one by 4 percentage points in the median, but by 19 to 28 in copper, TiN and AuAl₂, and in an earlier test by 38 in VN."}, "notes": ["The spectrum is that of independent particles, without local fields or spin–orbit coupling. The free electrons' damping isn't calculated, but taken as 0.1 eV. The transitions between bands are smeared by 0.1 eV, and their lifetimes, which would smooth peaks and dips, are left out.", "A reflectance is a flat surface's at normal incidence, and the colour is that of its mirror reflection in daylight. They and ε are means over polarisations. The film is free-standing and has that mean ε, and the sunlight is AM1.5G. The sphere is far smaller than the wavelength, and a value for a range is a mean over photon energy. The dip is the lowest clear local minimum from 390 to 750 nm, and its place is only rough.", "The 4f electrons of Er are held in the core, so every transition from or to them is missing.", "The remaining notes are on the crystal's structure and ground state.", "Er is calculated as trivalent, with its 4f electrons held in the core, so their moment and levels are left out. Its PAW file is pslibrary's, regenerated with an added f projector that was set by agreement with VASP."], "caution": "Some of these results are doubtful; see the notes after them.", "structure": {"cell": {"a": 4.808}, "sites": [["Er", "3c", 0, 0.5, 0.5], ["Al", "1a", 0, 0, 0], ["C", "1b", 0.5, 0.5, 0.5]], "relaxed_in": "r²SCAN", "starting_structure": "a calculated one from the Materials Project"}, "values": {"unscreened_plasma_energy_of_free_electrons_eV": null, "lowest_plasmon_eV": null, "interband_onset_eV": null, "reflectance_percent": {"450 nm": 52, "550 nm": 46, "633 nm": 42, "650 nm": 42}, "permittivity_at_633_nm": {"ε1": 12, "ε2": 14}, "dip_in_reflectance": {"wavelength_nm": 670, "reflectance_percent": 41}, "interband_ε2": {"0.5 eV": 28, "0.75 eV": 21, "1 eV": 17, "1.25 eV": 15, "1.5 eV": 13, "2 eV": 14, "3 eV": 20, "5 eV": 5.5}, "colour_CIELAB": {"L*": 73, "a*": 0, "b*": -6, "C*": 6}, "sunlight_absorbed_by_an_opaque_piece_percent": 54, "daylight_through_a_10_nm_film_percent": 25, "absorption_of_a_small_sphere_in_water_um2_per_um3": {"400 to 700 nm": 10, "700 to 1350 nm": 4.9}, "mean_interband_ε2_from_800_to_2500_nm": 18}, "ground_state": {"method": "r²SCAN", "program": "our DFT code", "energy_above_hull_meV_per_atom": 0, "magnetic_order_without_4f_moments": "none"}, "notes_on_the_results": {"notes": ["In this method it is a semimetal, whose few free carriers depend on how the Fermi level is smeared. Their plasma energy comes out about 0.9 eV, which is too rough to count as a value, and the plasmon gets none either.", "Up to 8 eV, the mean ε₂ of the transitions between bands has local peaks of 24 at 2.8 eV, 8.8 at 4.6 eV and 4.6 at 7.0 eV. It is already over 1 at 0.3 eV, the lowest energy that is looked at, so no onset is given.", "Between 0.5 and 5 eV, a small sphere of it in water absorbs with its most prominent peak at 4.05 eV, where its cross-section for each volume is 69 μm² per μm³ and ε is −2.8 + 6.2i. By 5 eV that cross-section has risen further, to 94. The sphere's plasmon needs ε₁ near −3.5 and a small ε₂.", "The remaining notes are on the crystal's structure and ground state.", "Learned potentials relaxed some other structures of this formula and put them higher, and DFT didn't calculate them, so one may still be lower."]}, "run_times": {"this_property": ["Our DFT code, r²SCAN single point with independent-particle optics (5 atoms, 9×9×9 k-mesh, 47 empty bands): 1.9 min on 4 vCPUs (AMD EPYC)."]}}